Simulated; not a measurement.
{"fragment": "Co(CO)", "formula": "CoCO", "covered_by": "Al*, 12 in the cell, or 13.2 a nm²", "face": "CoAl(110)", "about": "Part of a network of reactions for the thermal atomic layer deposition of CoAl on itself. The slab was cut from the crystal at rev-vdW-DF2's lattice (a = 2.839 Å), and is 6.2 Å thick, with its lowest 50% of atoms held and Al and Co outermost. It's the face that NiAl and RhAl have lowest in rev-vdW-DF2, and its surface energy is 5% above that of CoAl's own lowest, (210), at the middle of the film's range of chemical potentials. In rev-vdW-DF2's tests of this slab with Cl, CO and an adatom, a finer k-mesh than the energies' moved an energy of adsorption by up to 0.02 eV (0.8%), a wider cell (where the site was the same) by 0.006 eV (0.3%), and more held layers by 0.04 eV (1.9%), where the percentages are of those energies' mean size. The clean slab has no moment in rev-vdW-DF2, but r²SCAN+rVV10 has a magnetic state that is 41 meV an atom lower, which isn't used.", "method": "Plane-wave PAW DFT in our DFT code. rev-vdW-DF2 made the structures and vibrations, from starts that learned potentials proposed, and r²SCAN+rVV10, optB88-vdW and RPBE are single points on those structures. optB88-vdW is close kin to rev-vdW-DF2, so their agreement shows little. RPBE has no dispersion, so it binds large fragments too weakly, to the slab and to each other. A star marks what is adsorbed. Energies are electronic, with no zero-point energy unless they say so. PET-MAD ran with D3 dispersion. The slab is Al32Co32, with its lowest 32 atoms held, in a cell of 0.91 nm² by 25 Å, with a dipole correction. Its k-mesh is 2×2 shifted for structures and 3×3 shifted for energies, which are extrapolated from a Gaussian smearing of 0.2 eV. Each energy had a search for lower electronic states. rev-vdW-DF2's also tested for a magnet, and the other methods have spin only where it found one. In a bond or a structure the slab's atoms are marked (s) and the layer's (l), and z is from the slab's highest atom under the layer alone. Atoms count as bonded within 1.22 times the sum of their covalent radii plus 0.1 Å, and hollows of different stacking aren't told apart. Wavenumbers are with the slab held still, so by the reduced mass the stretch of a bond to one of its atoms is too low, by up to about half where that atom is much the lighter. The layer is held still too, so the stretch of a heavy atom's bond to one of its light atoms can be several times too low. The layer serves as the surface. Its atoms stay near their places in the lowest arrangement found in which all touch the slab, and none of the slab's moves by over about 1.8 Å. Each energy is taken against that layer alone. Whatever the equation names is added to the whole layer. Whether such a layer would form, or last at a process's temperature, isn't tested here.", "the_layer_alone_in_rev-vdW-DF2": {"copies_by_their_bonds": {"Al to 2 Al and 2 Co": 4, "Al to 1 Al and 2 Co": 4, "Al to 2 Al and 1 Co": 2, "Al to 2 Al": 2}, "contacts_of_bonding_length_between_copies": {"Al–Al": 30}}, "known_errors": ["Against 9 binding energies of H, O and small molecules on Ru, Rh and Ir, derived from measurements, the mean absolute error was 0.33 eV (29% of the mean size) in rev-vdW-DF2, 0.49 (43%) in r²SCAN+rVV10, 0.33 (29%) in optB88-vdW and 0.29 (25%) in RPBE. In rev-vdW-DF2, all of them were too strong. RPBE's error is mostly that of NH₃ and two alkanes, which it binds too weakly or not at all. In rev-vdW-DF2, 7 differences between them of over 0.2 eV (0.61 on average) were 25% off, and 100% had the right sign. So rev-vdW-DF2 missed our pass mark (0.2 eV and 25%, with differences under 50% off and 85% right in sign). Trends between faces are barely tested. No measured case had a halogen, a precursor or a large ligand, or was on Mo or a compound.", "In all 26 whole reactions that were checked against tabulated enthalpies (of metal halides, carbonyls and RuO₄), all four methods put the way from the gaseous precursor to the film too far uphill, by a mean 1.6 to 1.9 eV a molecule (47% to 57% of the mean size). Their spread doesn't show this error, and how it's shared among the steps is unknown.", "That check is of clean faces. Among spectators only two values were checked, water's binding among O on Ru and CO's barrier to burning among O on Rh (with 0.44 of a layer, against the measured 0.5), and the mean absolute error was 0.18 eV (20% of the mean size) in rev-vdW-DF2, 0.33 (37%) in r²SCAN+rVV10, 0.18 (21%) in optB88-vdW and 0.27 (30%) in RPBE. These are too few for a pass.", "A lower arrangement may exist. A fragment that is no step's reactant has seldom had such a start.", "Of 161 random states and tops on covered faces, a search twice as long from another seed found one lower by over 0.1 eV for 29 (18%), by 1.12 eV at most, and only a higher one for 25. It found one for 1 of the 2 that had none.", "In 14 random cases with no spin in the narrower cells, VASP's r²SCAN+rVV10 gave the saddles' heights over their two ends within 0.008 eV of this program's on average (1.0% of their mean size), and 0.04 eV at worst."], "search": "The learned potential PET-MAD relaxed 112 starts, and then 64 changes to the lowest. Another learned potential relaxed the lowest again, with more starts. DFT relaxed 2 of the proposed structures.", "reaction": "Co(solid) + CH4(g) + H2O(g) → Co(CO)* + 3 H2(g)", "its_energy_eV": {"covered": {"rev-vdW-DF2": -0.31, "r²SCAN+rVV10": -0.11, "optB88-vdW": -0.37, "RPBE": 0.06, "range": "0.43 eV, 202% of their mean size (0.26 eV without RPBE)", "signs": "differ, but only by RPBE's"}, "clean": {"rev-vdW-DF2": 1.94, "optB88-vdW": 1.85, "RPBE": 2.11}}, "rise_from_the_clean_face_eV": {"rev-vdW-DF2": -2.25, "optB88-vdW": -2.21, "RPBE": -2.05, "range": "0.20 eV, 9% of their mean size (0.04 eV without RPBE)", "signs": "agree"}, "in_rev-vdW-DF2": {"bonded": "Co to 6 Al", "bonded_on_the_clean_face": "Co to 2 Al and 2 Co; C to 1 Co", "bonds_to_the_slab_Å": {"Co1–Al(l)": [2.35, 2.35, 2.35, 2.35], "Co1–Al(s)": [2.52, 2.53]}, "own_bonds_Å": {"Co1–C2": 1.73, "C2–O3": 1.17}, "bader_charge_e": -2.44, "bader_charges_e": {"Co1": -2.06, "C2": 0.74, "O3": -1.13}, "work_function_eV": {"the_layer_alone": 4.51, "with_it": 4.76}, "wavenumbers_cm-1": "42 61 147 237 243 438 450 565 1932", "structure_Å": "Co1 0.00 0.00 1.91; C2 0.01 0.02 3.64; O3 0.02 0.02 4.81; Al(s) -0.85 -1.21 -0.14; Al(s) 0.85 1.20 -0.14; Al(l) 0.63 -2.26 1.88; Al(l) -2.34 -0.16 1.88; Al(l) 2.34 0.15 1.88; Al(l) -0.64 2.26 1.88"}, "notes": ["The solid metal has r²SCAN+rVV10's own change with spin, which is larger than rev-vdW-DF2's. So no energy against it is given in that method where the surface takes rev-vdW-DF2's."], "doubts": ["Some of these results are doubtful; see the notes after them."], "notes_on_the_results": {"doubts": ["Co(CO)* on the clean face has a moment, but r²SCAN+rVV10 would make the whole slab a magnet. So that method ran without spin, and its energy includes rev-vdW-DF2's change with spin, of -0.35 eV."]}, "run_times": ["a search for a fragment's layers with the learned potential PET-MAD (84 atoms): 1,540 s on 16 vCPUs (AMD EPYC).", "anneals by molecular dynamics, and relaxations with a learned potential, and not DFT (76 atoms): 123 s on one shared H100.", "relaxations with a learned potential, and not DFT, 2 runs (76 to 79 atoms): 1 to 31 s each on one shared H100.", "rev-vdW-DF2 relaxation of a slab in our DFT code, 6 runs (76 to 79 atoms): 41 to 609 s each on 16 vCPUs (AMD EPYC, Intel Xeon).", "rev-vdW-DF2 single point on a slab in our DFT code, with a search for lower electronic states, 4 runs (76 to 79 atoms): 16 to 751 s each on 16 vCPUs (AMD EPYC, Intel Xeon).", "a search for a fragment's poses with the learned potential PET-MAD (79 atoms): 558 s on 16 vCPUs (AMD EPYC).", "r²SCAN+rVV10 single point on a slab in our DFT code, with a search for lower electronic states, 2 runs (76 to 79 atoms): 92 to 220 s each on 16 vCPUs (AMD EPYC, Intel Xeon).", "optB88-vdW single point on a slab in our DFT code, with a search for lower electronic states, 2 runs (76 to 79 atoms): 23 to 137 s each on 16 vCPUs (AMD EPYC, Intel Xeon).", "RPBE single point on a slab in our DFT code, with a search for lower electronic states, 2 runs (76 to 79 atoms): 25 to 40 s each on 16 vCPUs (AMD EPYC, Intel Xeon).", "rev-vdW-DF2 force constants of an adsorbate by finite differences in our DFT code (79 atoms): 544 s on 16 vCPUs (Intel Xeon)."]}